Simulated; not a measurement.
{"formula": "Ag3Te2Se4", "space_group": "C2/m", "property": "plasma frequency and Fermi velocity", "method": {"name": "r²SCAN+rVV10", "program": "The DFT code and BoltzTraP2 26.3.1", "known_error": "In our tests on 28 metals, its plasma frequencies missed the measured ones by 13% in the median and were mostly too high, most of all in the magnets Fe and FeSn, at 1.7 and 2.6 times the measured."}, "notes": ["BoltzTraP2 interpolated the bands from 765 irreducible k-points. The sums over the Fermi surface are at 300 K, without spin–orbit coupling. The plasma frequency is Drude's, unscreened. All electrons are taken to have one mean free path λ, which isn't calculated. Correlations that make electrons heavier are left out."], "values": {"plasma_frequency_eV": 3.25, "rms_fermi_velocity_1e5_m_per_s": 5.64, "resistivity_times_mean_free_path_1e-16_ohm_m2": 28.8, "lowest_plasma_frequency_eV": 1.36, "highest_plasma_frequency_eV": 4.95, "resistivity_times_mean_free_path_along_best_axis_1e-16_ohm_m2": 13.4, "resistivity_times_mean_free_path_along_worst_axis_1e-16_ohm_m2": 119}, "structure": {"cell": {"a": 13.252, "b": 3.704, "c": 10.298, "beta": 117.3}, "sites": [["Ag", "2a", 0, 0, 0], ["Ag", "4i", 0.2098, 0, 0.8419], ["Te", "4i", 0.4171, 0, 0.555], ["Se", "4i", 0.2445, 0, 0.3078], ["Se", "4i", 0.4151, 0, 0.0975]], "relaxed_in": "r²SCAN+rVV10", "starting_structure": "a calculated one from the Alexandria database"}, "ground_state": {"method": "r²SCAN+rVV10", "program": "dft", "energy_above_hull_meV_per_atom": 61, "magnetic_order": "none"}, "notes_on_the_results": {"notes": ["The plasma frequency is 4.95 eV along b, 2.32 at 16° from a and 1.36 at 16° from the normal to the ab plane, with a root mean square of 3.25. On their own k-mesh, these sums have 0.32 states per eV and atom at the Fermi level.", "The resistivity times λ is 13.4 × 10⁻¹⁶ Ω m² along b, 46.9 at 14° from a and 119 at 14° from the normal to the ab plane, with a harmonic mean of 28.8."]}, "run_times": {"this_property": ["r²SCAN+rVV10 single point with band energies, 5 runs (9 atoms, 225 k-points): from 9 s (bands at 262 k-points) to 72 s (bands at 320 k-points) on 16 vCPUs, summing to 2.5 min.", "BoltzTraP2, band interpolation and Boltzmann transport, 3 runs (9 atoms, 5 bands): from 4 s (111 irreducible k-points) to 4 s (765 irreducible k-points) on 4 vCPUs (AMD EPYC), summing to 12 s.", "Together these used 41 vCPU-minutes."]}}